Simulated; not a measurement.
{"formula": "Ti6Ga2N", "space_group": "P4/mmm", "property": "electric field gradients and quadrupole couplings", "method": {"name": "r²SCAN", "program": "dft", "known_error": "In our tests on 74 crystals, none a known magnet or with a U, 83 quadrupole couplings lay typically 10% from the measured ones, but small ones can be far off, and in four salts with nearly degenerate d orbitals Fe's Mössbauer splittings were mostly 1.6 to 3 times too large."}, "notes": ["The gradients are for atoms at rest. Vzz is the tensor's principal value of largest size. A coupling is the size of eQVzz/h, for the isotope's tabulated quadrupole moment Q (Stone, IAEA, INDC(NDS)-0833, 2021). A site's number counts its element's sites in the structure's order.", "The gradients are those of the magnetic state, whose order, uneven filling of the orbitals or slight distortion can give a site a gradient or an asymmetry that the structure's symmetry forbids. Where it makes a site's atoms differ, the largest is given. An NQR line leaves out the hyperfine field of that order, which would split it.", "The remaining notes are on the crystal's structure and ground state.", "r²SCAN can give a metal moments that are too large, or that the real one lacks, and can choose the wrong order."], "caution": "Some of these results are doubtful; see the notes after them.", "values": {"sites": {"Ti1": {"Vzz_1e21_V_per_m2": -6.21, "asymmetry": 0.42, "isotope": "49Ti", "quadrupole_coupling_size_MHz": 37.1, "highest_NQR_line_MHz": 7.81}, "Ti2": {"Vzz_1e21_V_per_m2": -8.81, "asymmetry": 0.0, "isotope": "49Ti", "quadrupole_coupling_size_MHz": 52.6, "highest_NQR_line_MHz": 11.3}, "Ti3": {"Vzz_1e21_V_per_m2": -6.87, "asymmetry": 0.0, "isotope": "49Ti", "quadrupole_coupling_size_MHz": 41.0, "highest_NQR_line_MHz": 8.79}, "Ga": {"Vzz_1e21_V_per_m2": -0.03}, "N": {"Vzz_1e21_V_per_m2": 0.61, "asymmetry": 0.0, "isotope": "14N", "quadrupole_coupling_size_MHz": 0.299, "highest_NQR_line_MHz": 0.224}}}, "structure": {"cell": {"a": 4.098, "c": 7.951}, "sites": [["Ti", "2e", 0, 0.5, 0.5], ["Ti", "2f", 0, 0.5, 0], ["Ti", "2g", 0, 0, 0.2622], ["Ga", "2h", 0.5, 0.5, 0.253], ["N", "1a", 0, 0, 0]], "relaxed_in": "r²SCAN", "starting_structure": "a calculated one, made by putting other elements into a structure from the Materials Project or the Crystallography Open Database and relaxing it with the learned potential PET-OMat"}, "ground_state": {"method": "r²SCAN", "program": "dft", "energy_above_hull_meV_per_atom": 54, "magnetic_order": "antiferromagnetic"}, "notes_on_the_results": {"notes": ["At Ga, a coarser mesh of k-points changes the gradient by 33%.", "By Löwdin's projections, Ga's p orbital along the axis of Vzz holds 0.95 electrons, and the two across it 0.96 each on average. These counts move charge from anions to cations, so they compare only between sites with like neighbours, and to about 0.03 electron. In our tests an imbalance of under 0.2 electron followed the gradient poorly.", "At Ti1, Ti2, Ti3 and N, a coarser mesh of k-points may change the gradient by up to a quarter, or by 0.04 × 10²¹ V/m² where it is small.", "At Ga the asymmetry comes out as 0.00, with Vzz along c, and 69Ga's coupling and highest NQR line as 0.11 and 0.055 MHz. Only Vzz is given as a value, and it shows only that the gradient is near zero, since in a metal so small a one may be mostly the k-mesh's noise."]}, "run_times": {"this_property": ["r²SCAN single point with electric field gradients, 2 runs (18 atoms, spin-polarised): 18 s (324 k-points) and 41 s (676 k-points) on 16 vCPUs (AMD EPYC).", "r²SCAN single point (18 atoms, 324 k-points, spin-polarised): 29 s on 16 vCPUs (AMD EPYC).", "Together these used 23 vCPU-minutes."]}}